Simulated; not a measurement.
{"formula": "InGeSe", "space_group": "R-3m", "property": "point defect", "of": {"defect": "Sb on Se's site"}, "method": {"name": "HSE06 supercell at one k-point, with the atoms held where r²SCAN+rVV10 left them after a search in PBEsol, and corrected for its size", "program": "VASP 6.6.1, with our DFT code for the band gap and the permittivities, and pydefect 0.10.1 for the correction", "known_error": "Only two deep acceptors' levels were checked, which were 0.06 and 0.13 eV deeper than measured."}, "notes": ["Charges from +1 to −1 were calculated, in a supercell of 48 atoms whose images lie 10.6 Å apart. There, at one mean-value k-point, away from Γ, VASP relaxed eight defect structures with PBEsol, and then, with r²SCAN+rVV10, the best at each charge that the defect held. A relaxation stops, often at its first step in the second functional, once it is predicted to gain under 4 meV more in the first or 8 meV in the second, and that gain is counted. One that runs out of steps may have up to 50 meV left. The size correction (after Kumagai and Oba) uses a static permittivity of 8.6 to 12.0 by axis, from our DFT code's perturbation theory with r²SCAN. That functional gives this crystal a direct gap of only 0.43 eV, so the permittivity is a rough one, from a coarse k-mesh that avoids the points of high symmetry.", "Only the nearest neighbours are listed, so longer bonds may be left out.", "A shallow level's depth isn't the hybrid's own, since the model takes its mass and permittivity from the study in r²SCAN."], "caution": "The crystal's structure or ground state is in some doubt; see the notes after the results.", "structure": {"cell": {"a": 4.016, "c": 35.146}, "sites": [["In", "6c", 0, 0, 0.2529], ["Ge", "6c", 0, 0, 0.1784], ["Se", "6c", 0, 0, 0.3779]], "relaxed_in": "r²SCAN+rVV10", "starting_structure": "a calculated one from the Alexandria database"}, "values": {"host_band_gap_eV": 0.75, "stable_charges": [0, -1], "transition_levels": [{"charges": "0/-1", "above_valence_band_eV": 0.02, "below_conduction_band_eV": 0.72, "kind": "shallow acceptor"}]}, "ground_state": {"method": "r²SCAN+rVV10", "program": "our DFT code", "energy_above_hull_meV_per_atom": 6, "magnetic_order": "none"}, "notes_on_the_results": {"notes": ["VASP then ran HSE06 on two of the defect's structures and on the perfect cell, with the atoms held. Those are the states that were stable in r²SCAN or might become so, and the hybrid hasn't tested any other charge. The valence-band top is the perfect cell's highest level, moved by r²SCAN's step from its k-point to the true top, and the gap of 0.7 eV is HSE06's by our DFT code.", "As the Fermi level rises through the gap, the defect's charge goes from 0 to −1. (0/−1) is shallow: no deeper state of its hole was found, and a hydrogen-like model with a calculated band mass of 0.2 free-electron masses binds it by roughly 0.023 eV. No positive state was found to be stable in the gap.", "Counting from the valence-band top, the study from r²SCAN+rVV10's energies, in the same gap, has (0/−1) shallow, about 0.023 eV from the valence-band top by a hydrogen-like model.", "At a charge of −1, it has 3 In at 2.76 Å, where Se had 3 In at 2.64 Å, and lies 0.4 Å off the site.", "The remaining notes are on the crystal's structure and ground state.", "In r²SCAN+rVV10, a gap as narrow as this crystal's is often half the real one, or less."]}, "run_times": {"this_property": ["Our DFT code, r²SCAN single point, 2 runs (6 atoms): 4 s (100 k-points) and 13 s (338 k-points) on 4 vCPUs.", "Our DFT code, r²SCAN single point with band energies, 3 runs (6 atoms): from 6 s (98 k-points, bands at 4 k-points) to 8 s (169 k-points, bands at 88 k-points) on 4 vCPUs, summing to 21 s.", "Our DFT code, HSE06 single point (6 atoms, 98 k-points): 21 s on 16 vCPUs (AMD EPYC).", "Our DFT code, r²SCAN DFPT permittivity and Born charges with their ground state (6 atoms, 64 k-points): 5.1 min on 4 vCPUs (AMD EPYC).", "Our DFT code, r²SCAN DFPT Γ-point phonons with their ground state (6 atoms, 64 k-points): 9.5 min on 4 vCPUs (AMD EPYC).", "pydefect, finite-size charge corrections, 9 runs: 2 to 4 s each on 4 vCPUs (Intel Xeon), summing to 21 s.", "Its runs, timed or not, include those on the perfect crystal, and the semilocal search for the defect's structures."]}}